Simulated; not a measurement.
{"formula": "Sr2Zn2Bi3", "space_group": "Cmcm", "property": "orbital make-up of the electronic states", "method": {"name": "r²SCAN+rVV10, with Löwdin's projections of the states", "program": "our DFT code", "known_error": "In our tests on 61 crystals, our DFT code and VASP agreed within 0.05 eV on a centre and 1 point on a share nine times in ten, but another choice of orbitals often changes a share by 10 to 60% of itself, and typically moves a centre by 0.1 eV, or by 0.3 for an early metal's d and 0.7 for a metal's p."}, "notes": ["Our DFT code projects the states on free atoms' orbitals, made orthogonal by Löwdin's method, and our own script averages over energy, so counts and shares are approximate.", "A shell's centre is the mean energy of the middle 80% of its filled states, over all its element's atoms, and its marks are the means around their 10% and 90% points. Its count includes its share of the bonds, so a formally empty shell has one too.", "In our tests against measurement (in arXiv:1505.05245 and arXiv:2007.11150), r²SCAN put the d states of Zn and Cd 1.6 to 3.2 eV too high.", "Energies are from the Fermi level, and states are counted down to −17 eV. A shell may have gaps between its marks, so its centre is a mean and needn't be a level. Weight in a distant band can pull a mark far out, and the centre too.", "Densities of states are of both spins, and are converged to about 5%, except beside narrow peaks and in dips. Those at the Fermi level are averaged over about 0.1 eV, so beside a steep edge they take in its tail.", "The rest of the states lies in shells that aren't named, such as most elements' outer s, or in no orbital, as between the atoms. Most metals' empty p shells aren't projected on, so their neighbours' counts and shares take in part of that weight.", "The empty d shell of Sr is projected on for the shares, and not for the counts.", "The d shell of Sr is wide enough to take in part of the neighbours' states, so its weight at the Fermi level can be too high.", "These states are calculated without spin–orbit coupling, which would split Bi 6p."], "caution": "The crystal's structure or ground state is in some doubt; see the notes after the results.", "values": {"filled_shells": {"Zn 3d": {"electrons_per_atom": 10.0, "centre_eV": -7.85, "lower_mark_eV": -8.1, "upper_mark_eV": -7.6}, "Bi 6s": {"electrons_per_atom": 1.9, "centre_eV": -11.16, "lower_mark_eV": -11.9, "upper_mark_eV": -7.5}, "Bi 6p": {"electrons_per_atom": 4.3, "centre_eV": -2.58, "lower_mark_eV": -5.2, "upper_mark_eV": -0.9}}, "states_at_the_fermi_level_per_eV_per_atom": 0.17, "mean_states_per_eV_per_atom_in_ranges_from_the_fermi_level": {"−1.5 to 0 eV": 0.35, "−0.3 to 0 eV": 0.19, "0 to 0.3 eV": 0.18, "0 to 1.5 eV": 0.35}, "shares_at_the_fermi_level_percent": {"Bi 6p": 54, "Sr 4d": 18, "Bi 6s": 4, "Zn 3d": 1, "the rest": 24}, "states_at_the_fermi_level_per_eV_per_atom_of_its_element": {"Sr 4d": 0.11, "Zn 3d": 0.003, "Bi 6s": 0.017, "Bi 6p": 0.21}}, "structure": {"cell": {"a": 5.009, "b": 23.241, "c": 7.046}, "sites": [["Sr", "4c", 0, 0.0218, 0.25], ["Sr", "4c", 0, 0.8387, 0.25], ["Zn", "8f", 0, 0.3033, 0.5616], ["Bi", "4c", 0, 0.2225, 0.25], ["Bi", "8f", 0, 0.4189, 0.018]], "relaxed_in": "r²SCAN+rVV10", "starting_structure": "a calculated one from the Alexandria database"}, "ground_state": {"method": "r²SCAN+rVV10", "program": "our DFT code", "energy_above_hull_meV_per_atom": 88, "magnetic_order": "none"}, "notes_on_the_results": {"notes": ["Within 1.5 eV of the Fermi level the density of states, per eV and atom and averaged over about 0.1 eV, is highest (0.63) at the upper end of that range. Within 1.5 eV of the Fermi level it is lowest (0.17) at the Fermi level.", "The remaining notes are on the crystal's structure and ground state.", "Another structure of this formula, one built by analogy with a form of Sr₂Zn₂As₃, in space group C2/m, lies 56 meV per atom below the crystal."]}, "run_times": {"this_property": ["Our DFT code, r²SCAN+rVV10 single point with density of states, 2 runs (14 atoms, 245 k-points, 1,960-point k-mesh for the density of states): 2.0 to 2.1 min each on 16 vCPUs (Intel Xeon).", "Of these, the runs added for the analysis of the shells (methods run: r²SCAN+rVV10) used 32 vCPU-minutes.", "Of these, the runs added for the analysis of the Fermi level (methods run: r²SCAN+rVV10) used 33 vCPU-minutes.", "A calculation may also rest on runs that weren't added for it."]}}